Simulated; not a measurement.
{"formula": "La2MgGa3", "space_group": "Fmmm", "property": "plasma frequency and Fermi velocity", "method": {"name": "r²SCAN", "program": "The DFT code and BoltzTraP2 26.3.1", "known_error": "In our tests on 28 metals, its plasma frequencies missed the measured ones by 13% in the median and were mostly too high, most of all in the magnets Fe and FeSn, at 1.7 and 2.6 times the measured."}, "notes": ["BoltzTraP2 interpolated the bands from 2116 irreducible k-points. The sums over the Fermi surface are at 300 K, without spin–orbit coupling. The plasma frequency is Drude's, unscreened. All electrons are taken to have one mean free path λ, which isn't calculated. Correlations that make electrons heavier are left out.", "These are the figures of the magnetic order that is given, and can change much with that order."], "caution": "The crystal's structure or ground state is in some doubt; see the notes after the results.", "values": {"plasma_frequency_eV": 2.56, "rms_fermi_velocity_1e5_m_per_s": 3.17, "resistivity_times_mean_free_path_1e-16_ohm_m2": 26.6, "lowest_plasma_frequency_eV": 2.4, "highest_plasma_frequency_eV": 2.82, "resistivity_times_mean_free_path_along_best_axis_1e-16_ohm_m2": 23.6, "resistivity_times_mean_free_path_along_worst_axis_1e-16_ohm_m2": 32.0, "spin_polarisation_of_current_percent": 12}, "structure": {"cell": {"a": 8.428, "b": 9.07, "c": 15.65}, "sites": [["La", "8f", 0.25, 0.25, 0.25], ["La", "8g", 0.2476, 0, 0], ["Mg", "8i", 0, 0, 0.3329], ["Ga", "8i", 0, 0, 0.1621], ["Ga", "16m", 0, 0.2435, 0.0808]], "relaxed_in": "r²SCAN", "starting_structure": "a calculated one from the Alexandria database"}, "ground_state": {"method": "r²SCAN", "program": "dft", "energy_above_hull_meV_per_atom": 90, "magnetic_order": "ferromagnetic", "kind_of_order_is_decided_in_this_method": false}, "notes_on_the_results": {"notes": ["The plasma frequency is 2.82 eV along b, 2.45 along c and 2.40 along a, with a root mean square of 2.56.", "The resistivity times λ is 23.6 × 10⁻¹⁶ Ω m² along b, 25.5 along a and 32.0 along c, with a harmonic mean of 26.6.", "The mean plasma frequency is 1.92 eV for the majority spin and 1.70 eV for the minority spin, which add in squares. In these sums the two spins have 0.35 and 0.27 states per eV and atom, with root-mean-square velocities of 3.15 and 3.18 × 10⁵ m/s. With one relaxation time, the current's spin polarisation is 12%, in favour of the majority spin.", "The remaining notes are on the crystal's structure and ground state.", "The magnetic order is undecided, since the lowest states are too close to rank with confidence. DFT often gives a metal weak moments that the real one lacks, so this one's may not be real."]}, "run_times": {"this_property": ["r²SCAN single point with band energies, 10 runs (12 atoms, 288 k-points, spin-polarised): from 56 s (bands at 54 k-points) to 2.4 min (bands at 1,058 k-points) on 16 vCPUs (AMD EPYC), summing to 16 min.", "BoltzTraP2, band interpolation and Boltzmann transport, 5 runs (12 atoms): from 3 s (13 bands, 54 irreducible k-points) to 31 s (14 bands, 2,116 irreducible k-points) on 4 vCPUs (AMD EPYC), summing to 49 s.", "Together these used 4.2 vCPU-hours."]}}